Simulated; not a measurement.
{"formula": "Ga2SbTe4Cl7", "space_group": "P2_1/c", "property": "electric field gradients and quadrupole couplings", "method": {"name": "r²SCAN+rVV10", "program": "dft", "known_error": "In our tests on 74 crystals, 83 quadrupole couplings of various elements lay typically 10% from the measured ones, and within 25% four times in five, though small ones can be far off."}, "notes": ["The gradients are for atoms at rest. Vzz is the tensor's principal value of largest size. A coupling is the size of eQVzz/h, for the isotope's tabulated quadrupole moment Q (Stone, IAEA, INDC(NDS)-0833, 2021). A site's number counts its element's sites in the structure's order.", "Spin–orbit coupling is left out, which can move the gradients at and beside Sb and Te. In our tests it moved some heavy elements' by next to nothing, and Bi's in Bi₂Se₃ by over half.", "The remaining notes are on the crystal's structure and ground state.", "The gap of a halide in r²SCAN+rVV10 is typically 25 to 35% too narrow, by our tests.", "With spin–orbit coupling a gap in r²SCAN+rVV10 is usually too narrow, so it needn't be nearer the real one than the gap without."], "caution": "Some of these results are doubtful; see the notes after them.", "values": {"sites": {"Ga1": {"Vzz_1e21_V_per_m2": 8.29, "asymmetry": 0.09, "isotope": "69Ga", "quadrupole_coupling_size_MHz": 34.3, "highest_NQR_line_MHz": 17.2}, "Ga2": {"Vzz_1e21_V_per_m2": 9.25, "asymmetry": 0.11, "isotope": "69Ga", "quadrupole_coupling_size_MHz": 38.2, "highest_NQR_line_MHz": 19.2}, "Sb": {"Vzz_1e21_V_per_m2": -19.9, "asymmetry": 0.38, "isotope": "121Sb", "quadrupole_coupling_size_MHz": 262, "highest_NQR_line_MHz": 76.4}, "Te1": {"Vzz_1e21_V_per_m2": -46.3, "asymmetry": 0.65}, "Te2": {"Vzz_1e21_V_per_m2": -91.5, "asymmetry": 0.35}, "Te3": {"Vzz_1e21_V_per_m2": -91.6, "asymmetry": 0.3}, "Te4": {"Vzz_1e21_V_per_m2": -43.1, "asymmetry": 0.72}, "Cl1": {"Vzz_1e21_V_per_m2": 19.0, "asymmetry": 0.08, "Vzz_axis": "towards a neighbouring Ga", "isotope": "35Cl", "quadrupole_coupling_size_MHz": 37.4, "highest_NQR_line_MHz": 18.7}, "Cl2": {"Vzz_1e21_V_per_m2": 18.6, "asymmetry": 0.06, "Vzz_axis": "towards a neighbouring Ga", "isotope": "35Cl", "quadrupole_coupling_size_MHz": 36.7, "highest_NQR_line_MHz": 18.3}, "Cl3": {"Vzz_1e21_V_per_m2": 18.5, "asymmetry": 0.11, "Vzz_axis": "towards a neighbouring Ga", "isotope": "35Cl", "quadrupole_coupling_size_MHz": 36.5, "highest_NQR_line_MHz": 18.3}, "Cl4": {"Vzz_1e21_V_per_m2": 18.6, "asymmetry": 0.07, "Vzz_axis": "towards a neighbouring Ga", "isotope": "35Cl", "quadrupole_coupling_size_MHz": 36.7, "highest_NQR_line_MHz": 18.3}, "Cl5": {"Vzz_1e21_V_per_m2": -13.6, "asymmetry": 0.93, "Vzz_axis": "at 89° to its shortest bond (to Ga)", "isotope": "35Cl", "quadrupole_coupling_size_MHz": 26.9, "highest_NQR_line_MHz": 15.3}, "Cl6": {"Vzz_1e21_V_per_m2": 18.9, "asymmetry": 0.13, "Vzz_axis": "towards a neighbouring Ga", "isotope": "35Cl", "quadrupole_coupling_size_MHz": 37.4, "highest_NQR_line_MHz": 18.7}, "Cl7": {"Vzz_1e21_V_per_m2": 18.0, "asymmetry": 0.1, "Vzz_axis": "towards a neighbouring Ga", "isotope": "35Cl", "quadrupole_coupling_size_MHz": 35.5, "highest_NQR_line_MHz": 17.8}}}, "structure": {"cell": {"a": 7.184, "b": 18.943, "c": 14.099, "beta": 115.84}, "sites": [["Ga", "4e", 0.0699, 0.221, 0.2631], ["Ga", "4e", 0.2676, 0.6468, 0.9509], ["Sb", "4e", 0.1779, 0.0191, 0.9125], ["Te", "4e", 0.1015, 0.6034, 0.5064], ["Te", "4e", 0.4491, 0.016, 0.2603], ["Te", "4e", 0.4669, 0.6145, 0.6874], ["Te", "4e", 0.492, 0.0818, 0.0961], ["Cl", "4e", 0.0038, 0.083, 0.6313], ["Cl", "4e", 0.0096, 0.1123, 0.2868], ["Cl", "4e", 0.1926, 0.2176, 0.9062], ["Cl", "4e", 0.2351, 0.2365, 0.169], ["Cl", "4e", 0.2608, 0.7378, 0.838], ["Cl", "4e", 0.2953, 0.6998, 0.0915], ["Cl", "4e", 0.4527, 0.0924, 0.527]], "relaxed_in": "r²SCAN+rVV10", "starting_structure": "a measured one from the Crystallography Open Database"}, "ground_state": {"method": "r²SCAN+rVV10", "program": "dft", "energy_above_hull_meV_per_atom": 0, "magnetic_order": "none"}, "notes_on_the_results": {"notes": ["By Löwdin's projections, Cl1's p orbital along the axis of Vzz holds 1.61 electrons, and the two across it 1.91 each on average; Cl2's p orbital along the axis of Vzz holds 1.61 electrons, and the two across it 1.91 each on average; Cl6's p orbital along the axis of Vzz holds 1.61 electrons, and the two across it 1.91 each on average. These counts move charge from anions to cations, so they compare only between sites with like neighbours, and to about 0.03 electron. In our tests such counts followed large changes of a gradient, but not always those of about 10%.", "Where the asymmetry is near 1, Vzz's sign and axis say little.", "The remaining notes are on the crystal's structure and ground state.", "The ground state's band edges weren't searched for again with spin–orbit coupling, so its gap with that may be too wide."]}, "run_times": {"this_property": ["r²SCAN+rVV10 single point with electric field gradients (56 atoms, 24 k-points): 2.0 min on 16 vCPUs (Intel Xeon).", "r²SCAN+rVV10 single point (56 atoms, 24 k-points): 93 s on 16 vCPUs (AMD EPYC).", "Together these used 57 vCPU-minutes."]}}